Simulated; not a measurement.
{"formula": "Mn3Cr2Sn(PO4)6", "space_group": "P1", "property": "altermagnetism and spin splitting", "method": {"name": "r²SCAN+U (U = 1.7 eV on Mn and 1 eV on Cr)", "program": "dft", "known_error": "Its classing of a given order agreed with a second analysis for all 137 antiferromagnets in our tests, so it is as sure as the calculated order and structure."}, "notes": ["The values leave out spin–orbit coupling.", "The remaining notes are on the crystal's structure and ground state.", "In our tests on oxides, the gap in r²SCAN with a U missed measured ones by 0.5 eV on average, and was about as often too wide as too narrow.", "r²SCAN+U can choose the wrong magnetic order, or give one to a crystal that really has none.", "With a U, an order of the d orbitals can distort a crystal far more than it really does."], "caution": "The crystal's structure or ground state is in some doubt; see the notes after the results.", "values": {"is_altermagnet": false, "largest_spin_moment_within_a_sphere_μB": 4.03}, "structure": {"cell": {"a": 8.224, "b": 8.376, "c": 8.462, "alpha": 61.5, "beta": 62.61, "gamma": 62.3}, "sites": [["Mn", "1a", 0, 0, 0], ["Mn", "1a", 0.1944, 0.2105, 0.2074], ["Mn", "1a", 0.4851, 0.501, 0.4965], ["Cr", "1a", 0.3408, 0.3563, 0.353], ["Cr", "1a", 0.8428, 0.8612, 0.859], ["Sn", "1a", 0.6904, 0.7136, 0.7099], ["P", "1a", 0.0911, 0.8035, 0.4041], ["P", "1a", 0.2862, 0.598, 0.9097], ["P", "1a", 0.3925, 0.1097, 0.7918], ["P", "1a", 0.5844, 0.9063, 0.3002], ["P", "1a", 0.7923, 0.4026, 0.1012], ["P", "1a", 0.889, 0.3078, 0.6008], ["O", "1a", 0.0129, 0.8264, 0.2644], ["O", "1a", 0.0857, 0.752, 0.9198], ["O", "1a", 0.0942, 0.2962, 0.4587], ["O", "1a", 0.1575, 0.9667, 0.3548], ["O", "1a", 0.2509, 0.6007, 0.4242], ["O", "1a", 0.2554, 0.0313, 0.8046], ["O", "1a", 0.2694, 0.4433, 0.1137], ["O", "1a", 0.3423, 0.1729, 0.9506], ["O", "1a", 0.3442, 0.5244, 0.7566], ["O", "1a", 0.4193, 0.2664, 0.5883], ["O", "1a", 0.4264, 0.1095, 0.2859], ["O", "1a", 0.4401, 0.6694, 0.8866], ["O", "1a", 0.5082, 0.7484, 0.3577], ["O", "1a", 0.587, 0.4208, 0.2452], ["O", "1a", 0.6024, 0.9544, 0.7814], ["O", "1a", 0.6526, 0.8772, 0.4558], ["O", "1a", 0.7337, 0.9193, 0.1032], ["O", "1a", 0.7369, 0.3631, 0.5152], ["O", "1a", 0.7802, 0.6124, 0.9483], ["O", "1a", 0.8379, 0.2598, 0.0183], ["O", "1a", 0.8429, 0.4625, 0.6764], ["O", "1a", 0.8951, 0.1076, 0.7524], ["O", "1a", 0.9409, 0.7882, 0.6094], ["O", "1a", 0.9481, 0.3614, 0.1777]], "relaxed_in": "r²SCAN+U (U = 1.7 eV on Mn and 1 eV on Cr)", "starting_structure": "a calculated one from the Alexandria database"}, "ground_state": {"method": "r²SCAN+U", "program": "dft", "energy_above_hull_meV_per_atom": 95, "magnetic_order": "antiferromagnetic"}, "notes_on_the_results": {"notes": ["In the calculated order, spins are opposed in all of the Cr1–Mn3 pairs at 2.90 Å and in all of the Cr2–Mn1 pairs at 2.93 Å. An element's sites are numbered as they come in the structure. The real crystal's pattern can be another.", "It isn't an altermagnet, since a translation takes one spin's atoms to the other's, which makes the two spins' bands the same at every k-point. None of the orders that were searched is one.", "The remaining notes are on the crystal's structure and ground state.", "The crystal's relaxation began in space group R3 with 36 atoms in the primitive cell, and didn't keep that symmetry."]}}